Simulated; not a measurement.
{"formula": "NaAlMo2O8", "space_group": "C2/c", "property": "band gap", "method": {"name": "HSE06, without phonons or spin–orbit coupling, but for the values that name the coupling", "program": "dft"}, "notes": ["Coordinates of k are in the reciprocal axes of the conventional cell."], "values": {"band_gap_eV": 5.32, "gap_type": "indirect", "valence_top_at": "Γ", "conduction_bottom_at": "zone-boundary point k = (0.5, 0.5, −0.5)", "least_direct_gap_eV": 5.43, "least_direct_gap_at": "zone-boundary point k = (0.5, 0.5, 0)", "band_gap_with_spin_orbit_eV": 5.32}, "measured": ["Measured: optical gap 4.5 eV (monoclinic, ceramic, diffuse reflectance)."], "structure": {"cell": {"a": 9.636, "b": 5.238, "c": 13.313, "beta": 90.49}, "sites": [["Na", "4e", 0, 0.0755, 0.25], ["Al", "4a", 0, 0, 0], ["Mo", "8f", 0.1736, 0.4655, 0.6189], ["O", "8f", 0.0731, 0.1769, 0.6126], ["O", "8f", 0.0952, 0.3001, 0.0426], ["O", "8f", 0.1518, 0.0903, 0.4202], ["O", "8f", 0.171, 0.4172, 0.2396]], "relaxed_in": "r²SCAN", "starting_structure": "a measured one from the Crystallography Open Database"}, "ground_state": {"method": "r²SCAN", "program": "dft", "energy_above_hull_meV_per_atom": 0, "band_gap_eV": 4.24, "magnetic_order": "none"}, "notes_on_the_results": {"notes": ["Spin–orbit coupling doesn't change the gap in r²SCAN on this structure, and so is taken not to change HSE06's."], "on_the_method": {"known_error": "In our tests on 35 oxides of early transition metals to which it gave over 4 eV, HSE06's gap was always wider than the measured one, mostly an edge of absorption, by 1.0 eV on average."}}, "run_times": {"this_property": ["HSE06 single point with band energies (24 atoms, 24 k-points, bands at 3 k-points): 51 s on 16 vCPUs (AMD EPYC).", "r²SCAN+SOC single point with band energies (24 atoms, 30 k-points, with a search for the band edges over many further k-points): 26 s on 16 vCPUs (AMD EPYC).", "Together these used 21 vCPU-minutes.", "Of these, the runs added for a study of the band edges with spin–orbit coupling (methods run: r²SCAN+SOC) used 6.9 vCPU-minutes.", "A calculation may also rest on runs that weren't added for it."]}}